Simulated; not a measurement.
{"fragment": "CH3C(CH2)CH3", "formula": "C4H8", "face": "tetragonal MoSi₂(110)", "about": "Part of a network of reactions for the thermal atomic layer deposition of MoSi2 on itself. The slab was cut from the crystal at rev-vdW-DF2's lattice (a = 3.215, c = 7.867 Å), and is 6.8 Å thick, with its lowest 50% of atoms held and Mo and Si outermost. In rev-vdW-DF2 its surface energy is 8% above that of the lowest face that was tried, (112), at chemical potentials midway between those of the film's equilibria with its two neighbouring solids. In rev-vdW-DF2's tests of this slab with Cl, CO and an adatom, a finer k-mesh than the energies' moved an energy of adsorption by up to 0.005 eV (0.2%), a wider cell (where the site was the same) by 0.007 eV (0.3%), and more held layers by 0.04 eV (2.1%), where the percentages are of those energies' mean size. The film is taken to be this form of the crystal, though it may grow in another, or be amorphous.", "method": "Plane-wave PAW DFT. rev-vdW-DF2 made the structures and vibrations, from starts that learned potentials proposed, and r²SCAN+rVV10, optB88-vdW and RPBE are single points on those structures. optB88-vdW is close kin to rev-vdW-DF2, so their agreement shows little, and RPBE has no dispersion, so it binds large fragments too weakly. A star marks what is adsorbed. Each fragment is alone in its cell on a clean face, where a film that grows is crowded and rough. Energies are electronic, with no zero-point energy unless they say so. The slab is Mo28Si56, with its lowest 42 atoms held, in a cell of 1.25 nm² by 25 Å, with a dipole correction. Its k-mesh is 2×2 shifted for structures and 3×3 for energies, which are extrapolated from a Gaussian smearing of 0.2 eV. Each energy had a search for lower electronic states. rev-vdW-DF2's also tested for a magnet, and the other methods have spin only where it found one. Free molecules and solids were relaxed in rev-vdW-DF2 too, in cells and meshes of their own, and each method has one cutoff for them and the slab. Atoms count as bonded within 1.22 times the sum of their covalent radii plus 0.1 Å, and hollows of different stacking aren't told apart. Wavenumbers are with the slab held still, so by the reduced mass the stretch of a bond to one of its atoms is too low, by up to about half where that atom is much the lighter.", "search": "The learned potential PET-MAD relaxed 112 starts, which were made by docking it at random sites. It then tried 64 changes to the lowest. Another learned potential relaxed 144 more starts. DFT relaxed 5 of the proposed structures.", "known_errors": ["Against 9 binding energies of H, O and small molecules on Ru, Rh and Ir, derived from measurements, the mean absolute error was 0.33 eV (29% of the mean size) in rev-vdW-DF2, 0.49 (43%) in r²SCAN+rVV10, 0.33 (29%) in optB88-vdW and 0.29 (25%) in RPBE. In rev-vdW-DF2, all of them were too strong. RPBE's error is mostly that of NH₃ and two alkanes, which it binds too weakly or not at all. In rev-vdW-DF2, 7 differences between them of over 0.2 eV (0.61 on average) were 25% off, and 100% had the right sign. So rev-vdW-DF2 missed our pass mark (0.2 eV and 25%, with differences under 50% off and 85% right in sign). Trends between faces are barely tested. No measured case had a halogen, a precursor or a large ligand, or was on Mo or a compound.", "A random 75 early fragments were searched again, about three times as hard and from another seed. In rev-vdW-DF2 that found a state over 0.1 eV lower (3% of a mean formation energy) in 6 of them, by at most 0.8 eV. The larger ones among them had had about 50 to 65 starts on PET-MAD, where later ones have 112."], "adsorption_energy_eV": {"reaction": "CH3C(CH2)CH3(g) → CH3C(CH2)CH3*", "rev-vdW-DF2": -1.16, "r²SCAN+rVV10": -1.3, "optB88-vdW": -1.09, "RPBE": 0.16, "range": "1.46 eV, 157% of their mean size (0.21 eV without RPBE)", "signs": "differ, but only by RPBE's"}, "formation_energy_eV": {"reaction": "4 CH4(g) → CH3C(CH2)CH3* + 4 H2(g)", "rev-vdW-DF2": 2.13, "r²SCAN+rVV10": 2.4, "optB88-vdW": 2.18, "RPBE": 3.83, "range": "1.70 eV, 65% of their mean size (0.27 eV without RPBE)", "signs": "agree"}, "desorption": {"about": "Whole, by detailed balance with an ideal gas, assuming that every collision sticks with no barrier, on 15 sites a nm². It may react sooner. The adsorbate's atoms vibrate harmonically on a rigid slab, with imaginary modes and those under 50 cm⁻¹ raised to that, which understates the entropy of what is loosely bound.", "°C": [200, 300, 400], "rev-vdW-DF2_zero_point_change_on_adsorbing_eV": -0.01, "free_energy_of_adsorption_at_10_Pa_eV": {"rev-vdW-DF2": [0.22, 0.51, 0.8], "r²SCAN+rVV10": [0.08, 0.38, 0.67], "optB88-vdW": [0.29, 0.59, 0.88]}, "log10_rate_constant_per_s": {"rev-vdW-DF2": [6.4, 8.5, 10.0], "r²SCAN+rVV10": [4.9, 7.3, 9.0], "optB88-vdW": [7.2, 9.2, 10.5], "range": [2.3, 1.9, 1.5]}, "unbound_at_this_structure_or_too_weakly_bound_for_a_rate_in": ["RPBE"]}, "in_rev-vdW-DF2": {"bonded": "C to 1 Mo and 1 Si; H to 1 Mo (×2); C to 1 Si", "bonds_to_the_slab_Å": {"C1–Si(s)": [1.97], "C1–Mo(s)": [2.57], "H2–Mo(s)": [2.04], "C4–Si(s)": [1.98], "H6–Mo(s)": [2.06]}, "own_bonds_Å": {"C1–H2": 1.15, "C1–C4": 1.52, "C4–C5": 1.53, "C4–C9": 1.53}, "bader_charge_e": -1.23, "bader_charges_e": {"C1": -0.65, "C4": -0.48, "C5": -0.02, "C9": 0.01}, "work_function_eV": {"clean": 4.45, "with_it": 4.0}, "d_band_centre_of_the_bonded_atoms_when_clean_eV": -0.11, "largest_move_of_a_slab_atom_Å": 0.23, "wavenumbers_cm-1": "119 158 186 245 264 277 369 391 425 491 580 687 799 884 921 956 976 1059 1130 1155 1181 1301 1348 1381 1424 1427 1435 1502 2395 2574 2870 2893 2896 2956 2976 2993", "poses_and_their_eV_above_it_on_the_structures_mesh": [["C to 1 Mo and 1 Si; H to 1 Mo (×2); C to 1 Si", 0.0], ["C to 1 Mo (×2)", 0.12]], "structure_Å": "C1 0.00 0.00 1.76; H2 0.43 1.07 1.85; H3 -0.78 0.05 2.55; C4 1.15 -0.97 2.02; C5 0.63 -2.33 2.50; H6 -0.26 -2.73 1.92; H7 1.43 -3.08 2.56; H8 0.18 -2.24 3.51; C9 2.18 -0.44 3.00; H10 3.05 -1.13 3.08; H11 2.57 0.54 2.70; H12 1.74 -0.34 4.01; Si(s) -0.93 -0.48 0.09; Mo(s) 0.82 1.58 -0.09; Si(s) 1.81 -1.07 0.15; Mo(s) -0.05 -3.08 -0.10"}, "run_times": ["a search for a fragment's poses with the learned potential PET-MAD (96 atoms): 460 s on 16 vCPUs (Intel Xeon).", "relaxations with a learned potential, and not DFT (96 atoms): 24 s on one shared H100.", "rev-vdW-DF2 relaxation of a slab, 6 runs (84 to 96 atoms): 23 to 678 s each on 16 vCPUs (AMD EPYC, Intel Xeon).", "rev-vdW-DF2 single point on a slab, with a search for lower electronic states, 3 runs (84 to 96 atoms): 23 to 599 s each on 16 vCPUs (AMD EPYC, Intel Xeon).", "r²SCAN+rVV10 single point on a slab, with a search for lower electronic states, 2 runs (84 to 96 atoms): 89 to 192 s each on 16 vCPUs (AMD EPYC, Intel Xeon).", "optB88-vdW single point on a slab, with a search for lower electronic states, 2 runs (84 to 96 atoms): 34 to 48 s each on 16 vCPUs (AMD EPYC).", "RPBE single point on a slab, with a search for lower electronic states, 2 runs (84 to 96 atoms): 37 to 125 s each on 16 vCPUs (AMD EPYC, Intel Xeon).", "rev-vdW-DF2 force constants of an adsorbate by finite differences in the DFT code, 2 runs (96 atoms): 662 to 914 s each on 16 vCPUs (AMD EPYC, Intel Xeon)."]}